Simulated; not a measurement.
{"series": "Wet etching of Ga(OH)₂(H₂O)–AsH₂, with 3 further water molecules", "what_changes": "the etchant", "about": "These values are gathered from the members' own records, and the series may have further members that aren't given here. A pair of members is compared in the methods that have both. The methods disagree on it if two put it in opposite orders, each by more than any stated margin, and it's otherwise too close to tell if one is within that margin. Signs are counted likewise. A percentage is null where the mean size is within the margin. Agreement between methods doesn't show that they're right.", "quantities": [{"quantity": "the free-energy barrier at 25 °C, in kJ/mol, as the largest rise from the separate reactants, their complex or an intermediate", "methods_and_checks": ["Each cluster is a free molecule, whose name gives the bond that breaks after a dash, or as atoms 1 and 2 of its SMILES, and one step's rate isn't a film's etch rate. The functionals' values are def2-TZVPD single points by PySCF 2.15.1, in SMD water unless another continuum is named, on B3LYP-D4's structures, which a learned potential proposed, and with B3LYP-D4's vibrations. Any CCSD(T) is Psi4 1.11's DLPNO, with MP2's correction to the basis limit and ωB97M-V's solvation. The separate reactants are the cluster alone, and the etchant with its waters, each at 1 mol/L but for water, which is pure. Every method's barrier is along the path whose top is the lowest found by ωB97M-V, though it may start from a minimum beside that path, and every method's highest free energy is on that same path, which needn't be the lowest by the other methods. These calculations missed their check against measurements. ωB97M-V's barriers are 13 kJ/mol (17%) off on average for molecules in water, and order 49 of 53 clearly different pairs rightly, but its differences are about as far off as the measured ones are large. Against films' etch rates it's 27 kJ/mol (30%) off for Si, Ge and their compounds, and 44 (54%) too low for metals' oxides. It orders only 24 of 35 clear pairs of films rightly, and wrongly makes nitride faster than silica in dilute HF, and Ge slower than Si in H₂O₂.", "A metal starts with at most four neighbours here, fewer than it has in many solids, and so may react far more easily than its film. Its levels include its uptake of water, which is taken to be fast, so they aren't like for like with a nonmetal's. It can take up only the case's own few waters, which it shares with any second metal, so it may still have too few.", {"for": ["OH⁻", "H₃O⁺ (hydrolysis)", "water, helped by NH₃"], "about": "Water's own path also runs in such a bath, so a barrier above water's doesn't mean that this etchant slows the step."}, {"for": ["H₂SO₄", "HCl", "HBr", "H₂O₂ with H₃O⁺, as an oxidant"], "about": "The etchant's parts start together, and the cost of bringing them together from a dilute bath is left out."}, {"for": ["H₂O₂, as an oxidant", "HO₂⁻, as an oxidant", "H₂O₂ with H₃O⁺, as an oxidant"], "about": "In our oxidations by peroxides, ωB97M-V is on average 14 kJ/mol (about 12% of the barrier) above CCSD(T) at 100 highest saddles whose O–O is over 1.7 Å, by up to 49, but on average level with it at 292 shorter ones. So a barrier with a long O–O is probably too high, and its choice between two mechanisms with unlike O–O lengths is unreliable."}, {"for": ["H₂O₂, as an oxidant", "HO₂⁻, as an oxidant", "H₂O₂ with H₃O⁺, as an oxidant", "Cl₂, as an oxidant", "Br₂, as an oxidant"], "about": "The products' complex is the lowest oxidised form that was found, which may lie further steps beyond the last saddle."}], "members": [{"member": "water", "note": "Hydrolysis.", "ωB97M-V": 77.1, "r²SCAN-D4": 63.6, "LC-ωPBE-D3(BJ)": 61.4, "CCSD(T)": 86.8, "ωB97M-V in C-PCM": 90.3}, {"member": "OH⁻", "note": "Hydrolysis.", "ωB97M-V": 82.7, "PBE0-D3(BJ)": 82.3, "r²SCAN-D4": 80.9, "LC-ωPBE-D3(BJ)": 85.3, "CCSD(T)": 88.5, "ωB97M-V in C-PCM": 78.7}, {"member": "H₃O⁺ (hydrolysis)", "note": "Hydrolysis.", "ωB97M-V": 73.2, "PBE0-D3(BJ)": 62.4, "r²SCAN-D4": 60.8, "LC-ωPBE-D3(BJ)": 55.6, "CCSD(T)": 78.7, "ωB97M-V in C-PCM": 84.2}, {"member": "HF", "note": "Binding first.", "ωB97M-V": 80.5, "PBE0-D3(BJ)": 70.8, "r²SCAN-D4": 67.6, "LC-ωPBE-D3(BJ)": 66.5, "CCSD(T)": 86.6, "ωB97M-V in C-PCM": 93.5}, {"member": "HF₂⁻", "note": "Binding first. Its record lists a doubt.", "ωB97M-V": 87.2, "PBE0-D3(BJ)": 78.2, "r²SCAN-D4": 80.0, "LC-ωPBE-D3(BJ)": 65.0, "ωB97M-V in C-PCM": 107.1}, {"member": "H₃PO₄", "note": "Binding first.", "ωB97M-V": 73.0, "PBE0-D3(BJ)": 61.7, "r²SCAN-D4": 58.8, "LC-ωPBE-D3(BJ)": 57.6, "ωB97M-V in C-PCM": 81.9}, {"member": "H₂SO₄", "note": "Binding first. Its zero leaves out the coming together of HSO₄⁻ and H₃O⁺ from a dilute bath, whose free energy is +21 kJ/mol by ωB97M-V at 1 mol/L, from three waters round each. Its record lists a doubt.", "ωB97M-V": 71.2, "r²SCAN-D4": 58.5, "LC-ωPBE-D3(BJ)": 55.4, "ωB97M-V in C-PCM": 86.5}, {"member": "HCl", "note": "Binding first. Its zero leaves out the coming together of Cl⁻ and H₃O⁺ from a dilute bath, whose free energy is +22 kJ/mol by ωB97M-V at 1 mol/L, from three waters round each.", "ωB97M-V": 81.2, "PBE0-D3(BJ)": 71.7, "r²SCAN-D4": 68.1, "LC-ωPBE-D3(BJ)": 68.0, "CCSD(T)": 87.1, "ωB97M-V in C-PCM": 93.3}, {"member": "HBr", "note": "Binding first. Its zero leaves out the coming together of Br⁻ and H₃O⁺ from a dilute bath, whose free energy is +25 kJ/mol by ωB97M-V at 1 mol/L, from three waters round each.", "ωB97M-V": 78.7, "PBE0-D3(BJ)": 68.9, "r²SCAN-D4": 65.3, "LC-ωPBE-D3(BJ)": 65.3, "CCSD(T)": 84.8, "ωB97M-V in C-PCM": 90.7}, {"member": "water, helped by NH₃", "note": "Hydrolysis. Its record lists a doubt.", "ωB97M-V": 90.2, "PBE0-D3(BJ)": 84.8, "r²SCAN-D4": 81.6, "LC-ωPBE-D3(BJ)": 77.0, "ωB97M-V in C-PCM": 109.5}, {"member": "acetic acid", "note": "Binding first.", "ωB97M-V": 77.5, "PBE0-D3(BJ)": 64.7, "r²SCAN-D4": 64.8, "LC-ωPBE-D3(BJ)": 60.6, "ωB97M-V in C-PCM": 87.8}, {"member": "H₂O₂, as an oxidant", "note": "Oxidation in several steps. Its record lists a doubt.", "ωB97M-V": 120.6, "PBE0-D3(BJ)": 102.6, "r²SCAN-D4": 63.1, "LC-ωPBE-D3(BJ)": 143.9, "CCSD(T)": 107.8, "ωB97M-V in C-PCM": 132.0}, {"member": "HO₂⁻, as an oxidant", "note": "Oxidation in several steps.", "ωB97M-V": 103.0, "PBE0-D3(BJ)": 84.9, "r²SCAN-D4": 56.6, "LC-ωPBE-D3(BJ)": 120.7, "ωB97M-V in C-PCM": 108.1}, {"member": "H₂O₂ with H₃O⁺, as an oxidant", "note": "Oxidation in several steps. Its zero leaves out the coming together of H₂O₂ and H₃O⁺ from a dilute bath, whose free energy is +17 kJ/mol by ωB97M-V at 1 mol/L, from three waters round each. Its record lists a doubt.", "ωB97M-V": 105.9, "PBE0-D3(BJ)": 96.1, "LC-ωPBE-D3(BJ)": 127.5, "ωB97M-V in C-PCM": 112.7}, {"member": "Cl₂, as an oxidant", "note": "Oxidation in several steps. Its record lists a doubt.", "ωB97M-V": 9.3, "PBE0-D3(BJ)": 12.5, "r²SCAN-D4": 20.3, "LC-ωPBE-D3(BJ)": 9.4, "ωB97M-V in C-PCM": 10.9}, {"member": "Br₂, as an oxidant", "note": "Oxidation in several steps. Its record lists a doubt.", "ωB97M-V": 12.9, "PBE0-D3(BJ)": 23.1, "r²SCAN-D4": 14.5, "LC-ωPBE-D3(BJ)": 18.2, "ωB97M-V in C-PCM": 10.6}]}, {"quantity": "the path's highest free energy above the separate reactants at 25 °C, in kJ/mol", "methods_and_checks": ["Each cluster is a free molecule, whose name gives the bond that breaks after a dash, or as atoms 1 and 2 of its SMILES, and one step's rate isn't a film's etch rate. The functionals' values are def2-TZVPD single points by PySCF 2.15.1, in SMD water unless another continuum is named, on B3LYP-D4's structures, which a learned potential proposed, and with B3LYP-D4's vibrations. Any CCSD(T) is Psi4 1.11's DLPNO, with MP2's correction to the basis limit and ωB97M-V's solvation. The separate reactants are the cluster alone, and the etchant with its waters, each at 1 mol/L but for water, which is pure. Every method's barrier is along the path whose top is the lowest found by ωB97M-V, though it may start from a minimum beside that path, and every method's highest free energy is on that same path, which needn't be the lowest by the other methods. These calculations missed their check against measurements. ωB97M-V's barriers are 13 kJ/mol (17%) off on average for molecules in water, and order 49 of 53 clearly different pairs rightly, but its differences are about as far off as the measured ones are large. Against films' etch rates it's 27 kJ/mol (30%) off for Si, Ge and their compounds, and 44 (54%) too low for metals' oxides. It orders only 24 of 35 clear pairs of films rightly, and wrongly makes nitride faster than silica in dilute HF, and Ge slower than Si in H₂O₂.", "A metal starts with at most four neighbours here, fewer than it has in many solids, and so may react far more easily than its film. Its levels include its uptake of water, which is taken to be fast, so they aren't like for like with a nonmetal's. It can take up only the case's own few waters, which it shares with any second metal, so it may still have too few.", {"for": ["OH⁻", "H₃O⁺ (hydrolysis)", "water, helped by NH₃"], "about": "Water's own path also runs in such a bath, so a barrier above water's doesn't mean that this etchant slows the step."}, {"for": ["H₂SO₄", "HCl", "HBr", "H₂O₂ with H₃O⁺, as an oxidant"], "about": "The etchant's parts start together, and the cost of bringing them together from a dilute bath is left out."}, {"for": ["H₂O₂, as an oxidant", "HO₂⁻, as an oxidant", "H₂O₂ with H₃O⁺, as an oxidant"], "about": "In our oxidations by peroxides, ωB97M-V is on average 14 kJ/mol (about 12% of the barrier) above CCSD(T) at 100 highest saddles whose O–O is over 1.7 Å, by up to 49, but on average level with it at 292 shorter ones. So a barrier with a long O–O is probably too high, and its choice between two mechanisms with unlike O–O lengths is unreliable."}, {"for": ["H₂O₂, as an oxidant", "HO₂⁻, as an oxidant", "H₂O₂ with H₃O⁺, as an oxidant", "Cl₂, as an oxidant", "Br₂, as an oxidant"], "about": "The products' complex is the lowest oxidised form that was found, which may lie further steps beyond the last saddle."}], "members": [{"member": "water", "ωB97M-V": 76.9, "PBE0-D3(BJ)": 57.2, "r²SCAN-D4": 51.8, "LC-ωPBE-D3(BJ)": 61.0, "CCSD(T)": 86.8, "ωB97M-V in C-PCM": 79.2}, {"member": "OH⁻", "ωB97M-V": 36.5, "PBE0-D3(BJ)": 34.8, "r²SCAN-D4": 28.8, "LC-ωPBE-D3(BJ)": 43.4, "CCSD(T)": 42.4, "ωB97M-V in C-PCM": 11.3}, {"member": "H₃O⁺ (hydrolysis)", "ωB97M-V": 62.3, "PBE0-D3(BJ)": 45.4, "r²SCAN-D4": 44.0, "LC-ωPBE-D3(BJ)": 48.9, "CCSD(T)": 71.8, "ωB97M-V in C-PCM": 67.0}, {"member": "HF", "ωB97M-V": 53.2, "PBE0-D3(BJ)": 37.9, "r²SCAN-D4": 33.6, "LC-ωPBE-D3(BJ)": 38.9, "CCSD(T)": 65.1, "ωB97M-V in C-PCM": 55.0}, {"member": "HF₂⁻", "ωB97M-V": 55.8, "PBE0-D3(BJ)": 44.5, "r²SCAN-D4": 37.7, "LC-ωPBE-D3(BJ)": 43.7, "ωB97M-V in C-PCM": 58.2}, {"member": "H₃PO₄", "ωB97M-V": 37.5, "PBE0-D3(BJ)": 16.7, "r²SCAN-D4": 13.0, "LC-ωPBE-D3(BJ)": 20.7, "ωB97M-V in C-PCM": 36.2}, {"member": "H₂SO₄", "ωB97M-V": 21.4, "r²SCAN-D4": 7.8, "LC-ωPBE-D3(BJ)": 7.5}, {"member": "HCl", "ωB97M-V": 26.8, "PBE0-D3(BJ)": 12.3, "r²SCAN-D4": 13.6, "LC-ωPBE-D3(BJ)": 12.2, "CCSD(T)": 31.6, "ωB97M-V in C-PCM": 25.1}, {"member": "HBr", "ωB97M-V": 34.0, "PBE0-D3(BJ)": 17.5, "r²SCAN-D4": 18.8, "LC-ωPBE-D3(BJ)": 18.5, "CCSD(T)": 38.5, "ωB97M-V in C-PCM": 33.4}, {"member": "water, helped by NH₃", "ωB97M-V": 67.4, "PBE0-D3(BJ)": 54.0, "r²SCAN-D4": 50.7, "LC-ωPBE-D3(BJ)": 50.1, "ωB97M-V in C-PCM": 77.5}, {"member": "acetic acid", "ωB97M-V": 60.9, "PBE0-D3(BJ)": 43.8, "r²SCAN-D4": 40.3, "LC-ωPBE-D3(BJ)": 44.9, "ωB97M-V in C-PCM": 67.0}, {"member": "H₂O₂, as an oxidant", "ωB97M-V": 118.8, "PBE0-D3(BJ)": 90.2, "r²SCAN-D4": 47.1, "LC-ωPBE-D3(BJ)": 140.7, "CCSD(T)": 107.8, "ωB97M-V in C-PCM": 120.3}, {"member": "HO₂⁻, as an oxidant", "ωB97M-V": 72.3, "PBE0-D3(BJ)": 49.3, "r²SCAN-D4": 17.5, "LC-ωPBE-D3(BJ)": 91.6, "ωB97M-V in C-PCM": 55.4}, {"member": "H₂O₂ with H₃O⁺, as an oxidant", "ωB97M-V": 77.6, "PBE0-D3(BJ)": 60.3, "LC-ωPBE-D3(BJ)": 101.7, "ωB97M-V in C-PCM": 69.7}, {"member": "Cl₂, as an oxidant", "ωB97M-V": 9.3, "PBE0-D3(BJ)": 4.6, "r²SCAN-D4": 13.5, "LC-ωPBE-D3(BJ)": 9.4, "ωB97M-V in C-PCM": -0.5}, {"member": "Br₂, as an oxidant", "ωB97M-V": 12.9, "PBE0-D3(BJ)": 3.3, "r²SCAN-D4": 3.4, "LC-ωPBE-D3(BJ)": 10.6, "ωB97M-V in C-PCM": 3.9}]}, {"quantity": "the free energy of the whole reaction with the neutral reagent, between separate molecules with no explicit water at 25 °C, in kJ/mol", "methods_and_checks": ["Each cluster is a free molecule, whose name gives the bond that breaks after a dash, or as atoms 1 and 2 of its SMILES, and one step's rate isn't a film's etch rate. The functionals' values are def2-TZVPD single points by PySCF 2.15.1, in SMD water unless another continuum is named, on B3LYP-D4's structures, which a learned potential proposed, and with B3LYP-D4's vibrations. Any CCSD(T) is Psi4 1.11's DLPNO, with MP2's correction to the basis limit and ωB97M-V's solvation. The separate reactants are the cluster alone, and the etchant with its waters, each at 1 mol/L but for water, which is pure.", "Against eight measured equilibria, ωB97M-V's net reactions are 28 kJ/mol (109%) too favourable for the four in which HF replaces a borate's OH, and 6 (47%) off on average for the rest.", {"for": ["HF"], "about": "Against the NBS tables (Wagman et al., J. Phys. Chem. Ref. Data 11, Suppl. 2, 1982), ωB97M-V in SMD hydrates a lone HF 14 kJ/mol (43%) too weakly, and a water 4 kJ/mol (16%) too strongly, which by itself makes the side with HF too high."}], "members": [{"member": "water", "ωB97M-V": -3.9, "PBE0-D3(BJ)": 5.7, "r²SCAN-D4": -3.4, "LC-ωPBE-D3(BJ)": -3.9, "CCSD(T)": -2.5, "ωB97M-V in C-PCM": -4.3}, {"member": "HF", "ωB97M-V": -44.9, "PBE0-D3(BJ)": -34.4, "r²SCAN-D4": -46.0, "LC-ωPBE-D3(BJ)": -45.8, "CCSD(T)": -40.4, "ωB97M-V in C-PCM": -43.2}, {"member": "H₃PO₄", "ωB97M-V": -39.3, "PBE0-D3(BJ)": -33.2, "r²SCAN-D4": -40.7, "LC-ωPBE-D3(BJ)": -42.1, "CCSD(T)": -36.9, "ωB97M-V in C-PCM": -44.6}, {"member": "H₂SO₄", "note": "The form of O=S(=O)(O)[O][Ga]([OH])([OH])<-[OH2] that is used has O(S) and OH₂(Ga) in place of the named form's OH(Ga) and OH(S), since none was found that is clearly lower by ωB97M-V.", "ωB97M-V": -58.2, "PBE0-D3(BJ)": -51.8, "r²SCAN-D4": -57.8, "LC-ωPBE-D3(BJ)": -60.8, "CCSD(T)": -53.2, "ωB97M-V in C-PCM": -43.3}, {"member": "HCl", "ωB97M-V": -68.0, "PBE0-D3(BJ)": -62.6, "r²SCAN-D4": -67.8, "LC-ωPBE-D3(BJ)": -67.1, "ωB97M-V in C-PCM": -65.9}, {"member": "HBr", "ωB97M-V": -75.8, "PBE0-D3(BJ)": -71.7, "r²SCAN-D4": -75.6, "LC-ωPBE-D3(BJ)": -75.1, "CCSD(T)": -72.8, "ωB97M-V in C-PCM": -74.0}, {"member": "acetic acid", "ωB97M-V": -17.9, "PBE0-D3(BJ)": -12.5, "r²SCAN-D4": -21.7, "LC-ωPBE-D3(BJ)": -19.4, "CCSD(T)": -13.6, "ωB97M-V in C-PCM": -22.7}, {"member": "H₂O₂, as an oxidant", "note": "The form of [OH][Ga]([OH])(<-[OH2])[O][AsH2] that is used has OH(As)(Ga) and OH(Ga) in place of the named form's O(As)(Ga) and OH₂(Ga), since none was found that is clearly lower by ωB97M-V.", "ωB97M-V": -310.3, "PBE0-D3(BJ)": -292.1, "r²SCAN-D4": -298.9, "LC-ωPBE-D3(BJ)": -309.0, "CCSD(T)": -316.4, "ωB97M-V in C-PCM": -293.4}, {"member": "Cl₂, as an oxidant", "ωB97M-V": -279.2, "PBE0-D3(BJ)": -272.1, "r²SCAN-D4": -277.8, "LC-ωPBE-D3(BJ)": -280.0, "CCSD(T)": -276.3, "ωB97M-V in C-PCM": -268.5}, {"member": "Br₂, as an oxidant", "ωB97M-V": -220.2, "PBE0-D3(BJ)": -214.9, "r²SCAN-D4": -218.6, "LC-ωPBE-D3(BJ)": -220.4, "CCSD(T)": -214.7, "ωB97M-V in C-PCM": -210.1}]}]}